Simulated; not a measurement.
{"formula": "Mg4ZnSn3", "space_group": "P4/mmm", "property": "orbital make-up of the electronic states", "method": {"name": "r²SCAN, with Löwdin's projections of the states", "program": "our DFT code", "known_error": "In our tests on 61 crystals, our DFT code and VASP agreed within 0.05 eV on a centre and 1 point on a share nine times in ten, but another choice of orbitals often changes a share by 10 to 60% of itself, and typically moves a centre by 0.1 eV, or by 0.3 for an early metal's d and 0.7 for a metal's p."}, "notes": ["Our DFT code projects the states on free atoms' orbitals, made orthogonal by Löwdin's method, and our own script averages over energy, so counts and shares are approximate.", "A shell's centre is the mean energy of the middle 80% of its filled states, over all its element's atoms, and its marks are the means around their 10% and 90% points. Its count includes its share of the bonds, so a formally empty shell has one too.", "In our tests against measurement (in arXiv:1505.05245 and arXiv:2007.11150), r²SCAN put the d states of Zn and Cd 1.6 to 3.2 eV too high.", "Energies are from the Fermi level, and states are counted down to −17 eV. A shell may have gaps between its marks, so its centre is a mean and needn't be a level. Weight in a distant band can pull a mark far out, and the centre too.", "Densities of states are of both spins, and are converged to about 5%, except beside narrow peaks and in dips. Those at the Fermi level are averaged over about 0.1 eV, so beside a steep edge they take in its tail.", "These states are calculated without spin–orbit coupling, which would split Sn 5p.", "The remaining notes are on the crystal's structure and ground state.", "r²SCAN puts grey tin, the reference for Sn, about 0.1 eV per atom too far below white tin, the metal (against the real difference in Mehl et al., arXiv:2010.07168). So a metal's formation energy can be about 0.1 eV too high for each Sn atom, as our fit to measured intermetallics also finds, with a wide scatter. That changes its energy above the hull only where elemental Sn is a competing phase."], "caution": "Some of these results are doubtful; see the notes after them.", "structure": {"cell": {"a": 3.272, "c": 16.459}, "sites": [["Mg", "2g", 0, 0, 0.1023], ["Mg", "2g", 0, 0, 0.3688], ["Zn", "1c", 0.5, 0.5, 0], ["Sn", "1d", 0.5, 0.5, 0.5], ["Sn", "2h", 0.5, 0.5, 0.2361]], "relaxed_in": "r²SCAN", "starting_structure": "a calculated one from the Alexandria database"}, "values": {"filled_shells": {"Zn 3d": {"electrons_per_atom": 10.0, "centre_eV": -7.62, "lower_mark_eV": -7.8, "upper_mark_eV": -7.5}, "Sn 5s": {"electrons_per_atom": 1.7, "centre_eV": -7.17, "lower_mark_eV": -9.9, "upper_mark_eV": -2.1}, "Sn 5p": {"electrons_per_atom": 3.3, "centre_eV": -3.11, "lower_mark_eV": -7.0, "upper_mark_eV": -0.7}}, "states_at_the_fermi_level_per_eV_per_atom": 0.36, "mean_states_per_eV_per_atom_in_ranges_from_the_fermi_level": {"−1.5 to 0 eV": 0.37, "−0.3 to 0 eV": 0.37, "0 to 0.3 eV": 0.35, "0 to 1.5 eV": 0.39}, "shares_at_the_fermi_level_percent": {"Sn 5p": 45, "Sn 5s": 8, "the rest": 47}, "states_at_the_fermi_level_per_eV_per_atom_of_its_element": {"Zn 3d": 0.005, "Sn 5s": 0.073, "Sn 5p": 0.44}}, "ground_state": {"method": "r²SCAN", "program": "our DFT code", "energy_above_hull_meV_per_atom": 138, "magnetic_order": "none"}, "notes_on_the_results": {"notes": ["Within 1.5 eV of the Fermi level the density of states, per eV and atom and averaged over about 0.1 eV, is highest (0.44) at +1.15 eV. Within 1.5 eV of the Fermi level it is lowest (0.33) at −1.45 eV.", "The rest of the states lies in shells that aren't named, such as most elements' outer s, or in no orbital, as between the atoms. At the Fermi level it is so large that the named shells are a poor description. Most metals' empty p shells aren't projected on, so their neighbours' counts and shares take in part of that weight.", "The remaining notes are on the crystal's structure and ground state.", "The crystal's relaxation moved far from the starting structure."]}, "run_times": {"this_property": ["Our DFT code, r²SCAN single point with density of states (8 atoms, 363 k-points, 1,600-point k-mesh for the density of states): 23 s on 16 vCPUs (Intel Xeon)."]}}